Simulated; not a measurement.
{"formula": "Ag3P2O7", "space_group": "Imma", "property": "Bader charges", "method": {"name": "r²SCAN, with Bader's analysis of the density", "program": "our DFT code", "known_error": "In our tests on over 100 crystals, our DFT code's and VASP's mean charges of an element differed by 0.01 e in the median, and by about 0.3 e at most, in perchlorates, where our DFT code's match a calculation with all the electrons."}, "notes": ["Sites are numbered by element in the order of the structure's list, and are given only where an element's atoms differ by 0.05 e or more.", "A Bader charge is not an oxidation state: in a salt it's usually smaller, and in an alloy it also counts how the atoms share the space.", "Our own script averages the atoms' charges, and gives any maximum of the density on a bond between two like atoms of a non-metal or metalloid to those atoms.", "The remaining notes are on the crystal's structure and ground state.", "r²SCAN can choose the wrong magnetic order, or give one to a crystal that really has none."], "caution": "The crystal's structure or ground state is in some doubt; see the notes after the results.", "structure": {"cell": {"a": 8.686, "b": 14.099, "c": 5.568}, "sites": [["Ag", "4c", 0.25, 0.25, 0.25], ["Ag", "8f", 0.2075, 0, 0], ["P", "8h", 0, 0.1461, 0.6132], ["O", "4e", 0, 0.25, 0.7358], ["O", "8h", 0, 0.0754, 0.8156], ["O", "16j", 0.1473, 0.139, 0.4618]], "relaxed_in": "r²SCAN", "starting_structure": "a calculated one from the Open Quantum Materials Database"}, "values": {"mean_charges_e": {"Ag": 0.85, "P": 3.85, "O": -1.47}, "charges_of_unlike_sites_e": {"Ag1": 1.04, "Ag2": 0.76, "O1": -1.61, "O2": -1.47, "O3": -1.43}, "mean_basin_volumes_Å3": {"Ag": 18.9, "P": 2.9, "O": 15.4}}, "ground_state": {"method": "r²SCAN", "program": "our DFT code", "energy_above_hull_meV_per_atom": 0, "magnetic_order": "antiferromagnetic"}, "notes_on_the_results": {"notes": ["The remaining notes are on the crystal's structure and ground state.", "The crystal's relaxation began in space group C2/c with 24 atoms in the primitive cell, and ended within 0.03 Å of the higher symmetry of space group Imma.", "Without a U, the gap in r²SCAN of a compound with moments on an open d shell can be several times too narrow."]}, "run_times": {"this_property": ["Our DFT code, r²SCAN single point with Bader charges (24 atoms, 120 k-points, spin-polarised): 67 s on 16 vCPUs (AMD EPYC)."]}}